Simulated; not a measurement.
{"formula": "Li3MnU2Se6", "space_group": "C2/m", "property": "altermagnetism and spin splitting", "method": {"name": "r²SCAN", "program": "dft", "known_error": "Its classing of a given order agreed with a second analysis for all 137 antiferromagnets in our tests, so it is as sure as the calculated order and structure."}, "notes": ["In the calculated order, spins are opposed in all of the Mn–U pairs at 3.99 Å and in none of the U–U pairs at 4.03 Å. The real crystal's pattern can be another.", "The values leave out spin–orbit coupling.", "The remaining notes are on the crystal's structure and ground state.", "A partly filled 5f shell has several states in r²SCAN, and a calculation can end in one that is up to 0.1 eV per atom above the lowest, with another gap and another ranking of the magnetic orders.", "The moments on uranium are the spins alone, without the orbital moment, which opposes the spin and is usually as large or larger. The real moments on uranium, and their order, may be quite different, or they may vanish.", "r²SCAN puts the filled 5f levels of uranium too high and the empty ones too low, which can close a gap.", "The ground state's band edges weren't searched for again with spin–orbit coupling, so its gap with that may be too wide. The ground state's two gaps alone don't show whether spin–orbit coupling has inverted the bands.", "Without a U, r²SCAN can turn an insulating sulfide or selenide with moments into a metal, as r²SCAN did GaV₄S₈ in our tests, though most such metals had no gap in HSE06 either.", "r²SCAN can give a metal moments that are too large, or that the real one lacks, and can choose the wrong order."], "values": {"is_altermagnet": false, "largest_spin_moment_within_a_sphere_μB": 4.47}, "structure": {"cell": {"a": 7.044, "b": 12.037, "c": 6.908, "beta": 110.03}, "sites": [["Li", "2a", 0, 0, 0], ["Li", "4g", 0, 0.3359, 0], ["Mn", "2d", 0, 0.5, 0.5], ["U", "4h", 0, 0.1683, 0.5], ["Se", "4i", 0.2598, 0, 0.7473], ["Se", "8j", 0.2456, 0.3383, 0.7532]], "relaxed_in": "r²SCAN", "starting_structure": "a calculated one from the Alexandria database"}, "ground_state": {"method": "r²SCAN", "program": "dft", "energy_above_hull_meV_per_atom": 12, "magnetic_order": "antiferromagnetic"}, "notes_on_the_results": {"notes": ["It isn't an altermagnet, since a translation takes one spin's atoms to the other's, which makes the two spins' bands the same at every k-point. None of the orders that were searched is one."]}}